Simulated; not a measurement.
{"title": "The resistivity that dilute C adds to Al2Lu", "method": "Plane-wave PAW DFT in our DFT code, at 570 eV with a Fermi–Dirac smearing of 0.1 eV. In a small cell of 96 sites, r²SCAN relaxed each defect from one or more shaken starts with no symmetry, and the lowest end was searched for lower electronic and magnetic states in each functional but LAK, which is run without spin, and only where r²SCAN finds no moment. A moment that gains under 0.01 eV is dropped. That form, and up to two within 0.2 eV of it, were then relaxed with their symmetry held in a large cell of 192 sites at the crystal's own lattice, which chose between them. The resistivity is that of a lone defect in the infinite metal, to all orders in the large cell's self-consistent potential (on 3×3×3 k-points), and is averaged over its equivalent sites and orientations. One at.% is one defect for each 100 of the crystal's atoms. PBEsol, RPBE and LAK take the same structure, scaled to their own volume of the crystal. It's the cold, dilute limit, with no phonons, clusters or Kondo effect, and with no spin–orbit coupling unless that is named.", "our tests": "In our r²SCAN tests on about ten symmetric defects in six good metals, a denser mesh or a smearing of 0.04 eV changed the resistivity by at most 2%, and a cell of half the size by at most 4% (or 5% for one very weak scatterer). On 28 impurities' places, about twice as many fresh starts of the same kinds found nothing lower by more than about 0.01 eV, but other kinds of start often did. The functionals' spread is no bound on the error. Every guest between the sites also had a separate search, which began with it in a host atom's place. That found a lower form for about one in twelve, all in compounds, and their records give that form or tell of it. About half of all the guests between the sites also had a wider search in VASP, which led to a form lower than ours for about 4% of them, so some of the rest probably have one too. Where H, B, C, N, O, F, P, S, Cl or Ar stands for a host atom, it was also searched from farther off that site. That found a lower form or pair at about one site in five, as their records say. Other guests had that search only in a few roomy hosts. About 600 of the searched sites also had a wider search in VASP, which led to a still lower form or pair at about 4% of them, so some of the rest probably have one too.", "lab check": "This method passed its lab check on elemental metals. The main method differed from the measured residual resistivities of 67 solutes and vacancies, in 12 elemental metals, by 30% on average, where our limit for passing is 35%. The 6 vacancies were off by a factor of 1.6 on average (5 too high), and the 12 solutes in cobalt by a factor of 1.6 on average (11 too low). The worst was a magnetic solute, too low by a factor of 4.9 in r²SCAN, but within a quarter in three other functionals. The main method differed from 6 less certain values, among them Ru's only two, by a factor of 2.3 on average. We found no measurement for Rh, Ir or a compound.", "host": {"formula": "Al2Lu", "structure": "C15", "space group": "Fd-3m (227)", "a, b and c in r²SCAN, Å": [7.704, 7.704, 7.704]}, "defects": [{"defect": "C between the sites", "the added resistivity in the dilute limit, in µΩ·cm per at.%, as a mean over directions": {"r²SCAN": 22.9, "PBEsol": 23.4, "RPBE": 22.2, "LAK": 22.2}, "the methods' range, as % of their mean": 5, "that resistivity from the small cell, in r²SCAN": {"relaxed": 22.9}, "the relaxed defect, in r²SCAN": {"nearest atoms' distances from it, Å (and those of their sites in the perfect crystal)": ["2 Al at 1.96 (1.72)", "1 Lu at 2.14 (1.83)"], "largest move of a host atom, Å": 0.31, "swelling of the crystal at a fixed number of sites, Å³, from the stress": 10.8}, "search": {"starts": 7, "of which ended in this form": 3, "next lowest ends, in r²SCAN": [{"eV higher, in the large cell": 0.07, "nearest atoms": {"Al": 3, "Lu": 1}, "shortest distance, Å": 1.99}]}}, {"defect": "C bound to a vacancy on the Lu site", "the added resistivity in the dilute limit, in µΩ·cm per at.%, as a mean over directions": {"r²SCAN": 57.3, "PBEsol": 58.8, "RPBE": 55.0, "LAK": 55.0}, "the methods' range, as % of their mean": 7, "that resistivity from the small cell, in r²SCAN": {"relaxed": 55.6, "with the host's atoms left on their sites": 33.8}, "the relaxed defect, in r²SCAN": {"nearest atoms' distances from it, Å (and those of their sites in the perfect crystal)": ["3 Al at 2.07 (1.90)", "3 Lu at 2.50 (3.20)"], "largest move of a host atom, Å": 0.78, "distance from the site's middle, Å": 1.71, "swelling of the crystal at a fixed number of sites, Å³, from the stress": 2.1}, "search": {"starts": 6, "of which ended in this form": 3, "next lowest ends, in r²SCAN": [{"eV higher, in the small cell": 0.56, "nearest atoms": {"Al": 4}, "shortest distance, Å": 1.97}, {"eV higher, in the small cell": 0.59, "nearest atoms": {"Al": 2, "Lu": 2}, "shortest distance, Å": 2.01}]}, "doubts": ["Some of these results are doubtful; see the notes after them."], "notes_on_the_results": {"doubts": ["A host atom has moved 0.78 Å from its site, so the name says only how the defect began, and the method is less reliable for it."]}}, {"defect": "C bound to a vacancy on the Al site", "the added resistivity in the dilute limit, in µΩ·cm per at.%, as a mean over directions": {"r²SCAN": 25.1, "PBEsol": 24.4, "RPBE": 24.0, "LAK": 25.2}, "the methods' range, as % of their mean": 5, "that resistivity from the small cell, in r²SCAN": {"relaxed": 25.0, "with the host's atoms left on their sites": 24.9}, "the relaxed defect, in r²SCAN": {"nearest atoms' distances from it, Å (and those of their sites in the perfect crystal)": ["2 Al at 2.14 (2.36)", "2 Lu at 2.28 (2.25)"], "largest move of a host atom, Å": 0.23, "distance from the site's middle, Å": 1.22, "swelling of the crystal at a fixed number of sites, Å³, from the stress": -5.1, "Bader charge, e": -2.18, "host atoms' median Bader charges, e": {"Lu": 1.3, "Al": -0.65}}, "search": {"starts": 6, "of which ended in this form": 4, "next lowest ends, in r²SCAN": [{"eV higher, in the small cell": 1.59, "nearest atoms": {"Al": 3, "Lu": 4}, "shortest distance, Å": 2.24}]}}], "where it sits": {"about": "Each place's energy over the lowest one's, in eV, with any host atom that it replaces returned to the crystal. Vibrations are left out, and this doesn't say how much dissolves. The energies depend on the host's chemical potentials, and are given at the two outer bounds, where one of its own point defects costs nothing. A compound that forms a second phase first can stop an eV or more short of either. A functional is left out if those defects lack it, or if in it they would form by themselves. A place that is lowest at both bounds is lowest at any composition, and otherwise these don't settle it.", "at the bound that is rich in Al": {"between the sites": {"r²SCAN": 0.0, "PBEsol": 0.0, "RPBE": 0.0}, "bound to a vacancy on the Lu site": {"r²SCAN": 0.43, "PBEsol": 0.67, "RPBE": 0.41}, "bound to a vacancy on the Al site": {"r²SCAN": 1.91, "PBEsol": 1.72, "RPBE": 1.75}}, "at the bound that is rich in Lu": {"between the sites": {"r²SCAN": 0.0, "PBEsol": 0.0, "RPBE": 0.0}, "bound to a vacancy on the Lu site": {"r²SCAN": 2.75, "PBEsol": 2.71, "RPBE": 2.39}, "bound to a vacancy on the Al site": {"r²SCAN": 0.75, "PBEsol": 0.7, "RPBE": 0.76}}, "halfway between those": {"between the sites": {"r²SCAN": 0.0, "PBEsol": 0.0, "RPBE": 0.0}, "bound to a vacancy on the Lu site": {"r²SCAN": 1.59, "PBEsol": 1.69, "RPBE": 1.4}, "bound to a vacancy on the Al site": {"r²SCAN": 1.33, "PBEsol": 1.21, "RPBE": 1.25}}}, "series": ["The resistivity of C between the sites in conductors for wiring", "The resistivity of foreign atoms between the sites of Al2Lu", "The resistivity of C in place of an atom in conductors for wiring", "The resistivity of foreign atoms on the Lu site of Al2Lu", "The resistivity of foreign atoms on the Al site of Al2Lu"], "structures, in r²SCAN": {"crystal": {"primitive vectors, Å": [[0.0, 3.8518, 3.8518], [3.8518, 0.0, 3.8518], [3.8518, 3.8518, 0.0]], "atoms, Å": ["Lu 3.8518 3.8518 3.8518", "Lu 5.7778 5.7778 5.7778", "Al 0.963 0.963 0.963", "Al 2.8889 0.963 2.8889", "Al 2.8889 2.8889 0.963", "Al 0.963 2.8889 2.8889"], "supercell, in primitive vectors": [[-2, 2, -2], [2, -2, -2], [-2, -2, 2]]}, "C between the sites": {"place in the crystal, Å": [3.852, 3.852, 2.017], "nearest atoms, from there": ["C 0 0 0", "Al 1.067 1.067 -1.251", "Al -1.067 -1.067 -1.251", "Lu 0 0 2.141", "Lu 1.736 -1.736 -0.076", "Lu -1.736 1.736 -0.076", "Al 2.932 1.028 0.905", "Al 1.028 2.932 0.905", "Al -1.028 -2.932 0.905", "Al -2.932 -1.028 0.905", "Al -0.967 0.967 -3.066", "Al 0.967 -0.967 -3.066", "Al -2.895 0.951 2.827", "Al -0.951 2.895 2.827", "Al 0.951 -2.895 2.827", "Al 2.895 -0.951 2.827", "Al 2.924 2.924 -1.034", "Al -2.924 -2.924 -1.034", "Lu 0.004 3.861 -2.028", "Lu -0.004 -3.861 -2.028", "Lu -3.861 -0.004 -2.028", "Lu 3.861 0.004 -2.028", "Lu -1.96 -1.96 3.783", "Lu 1.96 1.96 3.783", "Lu -1.937 -1.937 -3.98", "Lu 1.937 1.937 -3.98"]}, "C bound to a vacancy on the Lu site": {"place in the crystal, Å": [3.852, 3.852, 3.852], "nearest atoms, from there": ["C -0.987 -0.987 -0.987", "Lu 1.397 -1.518 -1.518", "Lu -1.518 1.397 -1.518", "Lu -1.518 -1.518 1.397", "Lu 1.835 1.835 1.835", "Al -0.967 1.037 2.956", "Al -0.967 2.956 1.037", "Al 2.956 -0.967 1.037", "Al 1.037 -0.967 2.956", "Al 2.956 1.037 -0.967", "Al 1.037 2.956 -0.967", "Al -3.034 1.08 1.08", "Al 1.08 -3.034 1.08", "Al 1.08 1.08 -3.034", "Al -1.084 -3.049 -1.084", "Al -1.084 -1.084 -3.049", "Al -3.049 -1.084 -1.084", "Al -0.974 -4.771 0.968", "Al -0.974 0.968 -4.771", "Al -4.771 -0.974 0.968", "Al -4.771 0.968 -0.974", "Al 0.968 -0.974 -4.771", "Al 0.968 -4.771 -0.974", "Al -0.96 -0.96 4.792", "Al -0.96 4.792 -0.96", "Al 4.792 -0.96 -0.96"]}, "C bound to a vacancy on the Al site": {"place in the crystal, Å": [0.963, 0.963, 0.963], "nearest atoms, from there": ["C 0 0.863 -0.863", "Al -1.751 0.089 -1.815", "Al 1.751 1.815 -0.089", "Al -1.881 -1.902 0.035", "Al 1.881 -0.035 1.902", "Al 0.005 -1.892 -1.894", "Al -0.005 1.894 1.892", "Lu 2.869 -0.96 -0.962", "Lu -2.869 0.962 0.96", "Lu 0.968 0.986 -2.926", "Lu -0.968 2.926 -0.986", "Lu 0.974 -2.952 1.004", "Lu -0.974 -1.004 2.952", "Al -3.823 1.925 -1.921", "Al 3.823 1.921 -1.925", "Al -1.943 1.917 3.833", "Al 1.943 -3.833 -1.917", "Al 1.927 -1.91 -3.846", "Al -1.927 3.846 1.91", "Al -3.847 -1.929 1.944", "Al 3.847 -1.944 1.929", "Al 1.929 -1.945 3.861", "Al -1.929 -3.861 1.945", "Al 1.933 3.879 -1.938", "Al -1.933 1.938 -3.879", "Lu 4.777 0.948 0.944", "Lu -4.777 -0.944 -0.948"]}}, "run_times": ["r²SCAN relaxation of the perfect crystal in our DFT code (6 atoms): 14 s on 8 vCPUs (AMD EPYC).", "r²SCAN relaxations from several starts, without symmetry, in our DFT code, 3 runs (96 to 97 atoms): 2,924 to 3,998 s each on 16 vCPUs (AMD EPYC 9755, Intel Xeon).", "r²SCAN relaxation in our DFT code, 3 runs (192 to 193 atoms): 516 to 729 s each on 16 vCPUs (Intel Xeon, Intel Xeon 6975P-C).", "r²SCAN search for lower electronic states in our DFT code, 3 runs (96 to 97 atoms): 393 to 923 s each on 16 vCPUs (AMD EPYC, Intel Xeon).", "PBEsol stresses of the perfect crystal, for its volume, in our DFT code (6 atoms): 21 s on 8 vCPUs (AMD EPYC).", "PBEsol search for lower electronic states in our DFT code, 3 runs (96 to 97 atoms): 213 to 535 s each on 16 vCPUs (AMD EPYC, Intel Xeon 6975P-C).", "RPBE stresses of the perfect crystal, for its volume, in our DFT code (6 atoms): 22 s on 8 vCPUs (AMD EPYC).", "RPBE search for lower electronic states in our DFT code, 3 runs (96 to 97 atoms): 272 to 834 s each on 16 vCPUs (AMD EPYC, Intel Xeon, Intel Xeon 6975P-C).", "r²SCAN residual resistivity in our DFT code, 8 runs (96 to 193 atoms): 164 to 1,047 s each on 16 vCPUs (AMD EPYC, AMD EPYC 9755, Intel Xeon, Intel Xeon 6975P-C).", "PBEsol residual resistivity in our DFT code, 3 runs (192 to 193 atoms): 494 to 583 s each on 16 vCPUs (Intel Xeon, Intel Xeon 6975P-C).", "RPBE residual resistivity in our DFT code, 3 runs (192 to 193 atoms): 321 to 569 s each on 16 vCPUs (AMD EPYC, Intel Xeon 6975P-C).", "LAK stresses of the perfect crystal, for its volume, in our DFT code (6 atoms): 20 s on 8 vCPUs (Intel Xeon).", "LAK residual resistivity in our DFT code, in which at least one calculation stopped for want of memory, 2 runs: 125 to 646 s each on 16 vCPUs (AMD EPYC, Intel Xeon).", "LAK residual resistivity in our DFT code, 2 runs (192 to 193 atoms): 33 to 40 s each on one H100.", "r²SCAN single point on the perfect supercell in our DFT code, 2 runs (96 to 192 atoms): 21 to 45 s each on 16 vCPUs (AMD EPYC).", "PBEsol single point on the perfect supercell in our DFT code (192 atoms): 30 s on 16 vCPUs (AMD EPYC).", "RPBE single point on the perfect supercell in our DFT code (192 atoms): 34 s on 16 vCPUs (AMD EPYC).", "r²SCAN stresses of the perfect crystal, for its volume, in our DFT code (6 atoms): 19 s on 8 vCPUs (AMD EPYC).", "LAK residual resistivity in our DFT code (192 atoms): 350 s on 16 vCPUs (AMD EPYC).", "r²SCAN relaxation in our DFT code, in which at least one calculation stopped for want of memory: 468 s on 16 vCPUs (AMD EPYC 9755).", "r²SCAN relaxation in our DFT code (192 atoms): 24 s on one H100."]}